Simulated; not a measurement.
{"formula": "Cu2HgSiSe2S2", "space_group": "C2", "property": "effective masses", "method": {"name": "r²SCAN without spin–orbit coupling or phonons, as the bare bands' conductivity masses, averaged over each edge's carriers at 300 K", "program": "The DFT code and BoltzTraP2 26.3.1"}, "notes": ["A carrier's mass is the harmonic mean over directions.", "The distance to the next band is the least at one k-point, among the states within 0.1 eV of the edge.", "The remaining notes are on the crystal's structure and ground state.", "The ground state's two gaps alone don't show whether spin–orbit coupling has inverted the bands.", "r²SCAN puts Cu's and Ag's filled d levels too high, so such a compound's gap is typically 0.6 to 1.1 eV too narrow, and can close."], "caution": "Some of these results are doubtful; see the notes after them.", "values": {"electron_mass_mₑ": 0.14, "electron_masses_by_direction_mₑ": {"at 3° from the normal to the ab plane": 0.13, "along b": 0.13, "at 3° from a": 0.17}, "electron_density_of_states_mass_mₑ": 0.13, "effective_density_of_conduction_states_at_300_K_per_cm3": 1.1e+18, "conduction_bottom_at": "Γ", "distance_to_the_next_conduction_band_eV": 1.61, "hole_mass_mₑ": 0.74, "hole_masses_by_direction_mₑ": {"at 19° from the normal to the ab plane": 0.41, "along b": 0.83, "at 19° from a": 2.7}, "hole_density_of_states_mass_mₑ": 1.2, "effective_density_of_valence_states_at_300_K_per_cm3": 3.5e+19, "valence_top_at": "Γ", "distance_to_the_next_valence_band_eV": 0.02}, "structure": {"cell": {"a": 11.9, "b": 5.605, "c": 5.613, "beta": 117.3}, "sites": [["Cu", "4c", 0.2502, 0, 0.2799], ["Hg", "2a", 0, 0.506, 0], ["Si", "2b", 0, 0.0208, 0.5], ["Se", "4c", 0.1362, 0.79, 0.8533], ["S", "4c", 0.1277, 0.2273, 0.4072]], "relaxed_in": "r²SCAN", "starting_structure": "a calculated one from the Open Quantum Materials Database"}, "ground_state": {"method": "r²SCAN", "program": "dft", "energy_above_hull_meV_per_atom": 21, "magnetic_order": "none"}, "notes_on_the_results": {"notes": ["The gap of these bands, 0.44 eV, is well under HSE06's with spin–orbit coupling, 1.19, so a light band's mass is probably too light."], "on_the_method": {"known_error": "These bands' gap is far from HSE06's, which our tests don't cover, and a light band's mass can then be off by a factor of two or more."}}, "run_times": {"this_property": ["r²SCAN single point with band energies (8 atoms, 128 k-points, bands at 94 k-points): 31 s on 4 vCPUs (AMD EPYC).", "r²SCAN single point with band energies, 4 runs (8 atoms, 128 k-points): from 11 s (bands at 285 k-points) to 20 s (bands at 271 k-points) on 16 vCPUs (AMD EPYC), summing to 61 s.", "BoltzTraP2, band interpolation and Boltzmann transport (8 atoms, 4 bands, 626 irreducible k-points): 9 s on 4 vCPUs (AMD EPYC).", "Together these used 19 vCPU-minutes."]}}